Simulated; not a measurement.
{"formula": "MnGa2AsO8", "space_group": "Cmmm", "property": "magnetocrystalline anisotropy and orbital moments", "method": {"name": "r²SCAN with spin–orbit coupling, by second variation with a local stand-in for r²SCAN's exchange–correlation kernel in the spins' response", "program": "dft", "known_error": "On 20 ferromagnetic metals in our tests, given their measured structures and orders, it had the measured easy direction for 15 and the anisotropy constant within a factor of two for 10, but another order can reverse its sign."}, "notes": ["The finest k-mesh has 3,360 points, with 74 empty bands and a smearing of 0.1 eV.", "An element's sites are numbered as they come in the structure.", "The remaining notes are on the crystal's structure and ground state.", "r²SCAN+U can choose the wrong magnetic order, or give one to a crystal that really has none."], "caution": "The crystal's structure or ground state is in some doubt; see the notes after the results.", "structure": {"cell": {"a": 6.196, "b": 6.443, "c": 5.8}, "sites": [["Mn", "2a", 0, 0, 0], ["Ga", "4l", 0, 0.5, 0.2511], ["As", "2d", 0, 0, 0.5], ["O", "4g", 0.2987, 0, 0], ["O", "4h", 0.2936, 0, 0.5], ["O", "8n", 0, 0.1857, 0.2581]], "relaxed_in": "r²SCAN+U (U = 1.7 eV on Mn)", "starting_structure": "a calculated one from the Alexandria database"}, "values": {"anisotropy_constant_MJ_per_m3": null}, "ground_state": {"method": "r²SCAN+U", "program": "dft", "energy_above_hull_meV_per_atom": 93, "magnetic_order": "ferromagnetic"}, "notes_on_the_results": {"notes": ["None of the figures below is given as a value, since it is an oxide or a halide that comes out as a metal, which is often false and then spoils the anisotropy.", "Spin–orbit coupling is added to the collinear state by second variation. In r²SCAN the spin moments within atomic spheres are Mn 2.33, O1 −0.12, O3 −0.04 μB. This calculation leaves out the U, so its moments and gap differ from the ground state's. The net spin moment gives μ₀M = 0.23 T.", "The easiest direction comes out as a. Spins along b cost 0.048 meV per magnetic atom more, and along c, the hardest, 0.168. The barrier between the first two is K = 0.067 MJ/m³, to within about 0.001 from the k-points and their smearing.", "Orbital moments within atomic spheres, in second variation, with the spins along a and then along b, and positive where parallel to the atom's spin: Mn −0.022 and −0.016; O1 0.004 and −0.001 μB.", "The remaining notes are on the crystal's structure and ground state.", "The ground state's Fermi level lies about 0.6 eV below a gap of about 1.5 eV, with 1 hole between them for every 12 atoms.", "The crystal comes out as a metal with its U, which suits insulators: a U favours moments, and an order of charges or orbitals that would open a gap can be missed."]}, "run_times": {"this_property": ["r²SCAN single point with force-theorem magnetic anisotropy, 2 runs (12 atoms, 420 k-points, spin-polarised): 44 s and 1.8 min (3,360-point k-mesh for the non-self-consistent bands) on 16 vCPUs (AMD EPYC).", "pymatgen, Ewald sums of magnetic dipoles: 1 s on 4 vCPUs (AMD EPYC).", "Together these used 41 vCPU-minutes."]}}